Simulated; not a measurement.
{"formula": "Tl2PuO2F4", "space_group": "C2/m", "property": "electric field gradients and quadrupole couplings", "method": {"name": "r²SCAN+U (U = 1 eV on Pu)", "program": "dft", "known_error": "In our tests on 74 crystals, none a known magnet or with a U, 83 quadrupole couplings lay typically 10% from the measured ones, but small ones can be far off, and in four salts with nearly degenerate d orbitals Fe's Mössbauer splittings were mostly 1.6 to 3 times too large."}, "notes": ["The gradients are for atoms at rest. Vzz is the tensor's principal value of largest size. A coupling is the size of eQVzz/h, for the isotope's tabulated quadrupole moment Q (Stone, IAEA, INDC(NDS)-0833, 2021).", "Spin–orbit coupling is left out, which can move the gradients at and beside Tl and Pu. In our tests it moved some heavy elements' by next to nothing, and Bi's in Bi₂Se₃ by over half.", "We haven't compared a gradient at Tl with measurement, so the known error doesn't cover it.", "The gradients are those of the magnetic state, whose order, uneven filling of the orbitals or slight distortion can give a site a gradient or an asymmetry that the structure's symmetry forbids. Where it makes a site's atoms differ, the largest is given. An NQR line leaves out the hyperfine field of that order, which would split it.", "The remaining notes are on the crystal's structure and ground state.", "r²SCAN+U can choose the wrong magnetic order, or give one to a crystal that really has none."], "caution": "The crystal's structure or ground state is in some doubt; see the notes after the results.", "values": {"sites": {"Tl": {"Vzz_1e21_V_per_m2": -4.87, "asymmetry": 0.43}, "Pu": {"Vzz_1e21_V_per_m2": null}, "O": {"Vzz_1e21_V_per_m2": 3.95, "asymmetry": 0.0, "Vzz_axis": "towards a neighbouring Pu", "isotope": "17O", "quadrupole_coupling_size_MHz": 2.45, "highest_NQR_line_MHz": 0.734}, "F": {"Vzz_1e21_V_per_m2": 4.57, "asymmetry": 0.7}}}, "structure": {"cell": {"a": 10.446, "b": 6.414, "c": 4.781, "beta": 90.68}, "sites": [["Tl", "4i", 0.3457, 0, 0.6755], ["Pu", "2a", 0, 0, 0], ["O", "4i", 0.1332, 0, 0.2299], ["F", "8j", 0.0859, 0.2592, 0.7602]], "relaxed_in": "r²SCAN+U (U = 1 eV on Pu)", "starting_structure": "a calculated one from the Alexandria database"}, "ground_state": {"method": "r²SCAN+U", "program": "dft", "energy_above_hull_meV_per_atom": 88, "magnetic_order": "ferromagnetic", "kind_of_order_is_decided_in_this_method": false}, "notes_on_the_results": {"notes": ["In 10²¹ V/m², Vzz comes out as +137 (asymmetry 0.39) at Pu. That isn't given as a value, since the f shell may be partly filled, and this calculation can't be relied on for which of its orbitals are filled.", "By Löwdin's projections, O's p orbital along the axis of Vzz holds 1.42 electrons, and the two across it 1.51 each on average. These counts move charge from anions to cations, so they compare only between sites with like neighbours, and to about 0.03 electron. In our tests an imbalance of under 0.2 electron followed the gradient poorly.", "The remaining notes are on the crystal's structure and ground state.", "The ground state's moments on plutonium are the spins alone, without the orbital moments that spin–orbit coupling brings. The real moments on plutonium, and their order, may be quite different, or they may vanish.", "The magnetic order is undecided, since the lowest states are too close to rank with confidence.", "The electrons with a U may settle in several states, and this is the lowest that a search found in this cell."]}, "run_times": {"this_property": ["r²SCAN+U single point with electric field gradients (9 atoms, 252 k-points, spin-polarised): 18 s on 16 vCPUs (Intel Xeon).", "r²SCAN+U single point (9 atoms, 252 k-points, spin-polarised): 24 s on 16 vCPUs (Intel Xeon).", "Together these used 11 vCPU-minutes."]}}